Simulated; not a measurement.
{"formula": "LaPt3Ge2", "space_group": "C2/m", "property": "relaxed structure and formation energy", "method": {"name": "r²SCAN", "program": "our DFT code", "known_error": "On alloys and other crystals with few anions or none in our tests, it missed measured formation enthalpies by 0.05 eV per atom and volumes by 1.5% on average. Its competing phases and elements may have used any of our builds. Put on one zero, their energies agreed within 0.13 meV per atom in nine of ten, but about one magnetic run in fifty ended in another state."}, "notes": ["A learned potential took the relaxation's first steps, and DFT finished it. No distortion of lower symmetry was looked for, except any that an order of spins or orbitals brings, so the crystal may be unstable against one.", "The values with spin–orbit coupling rest on a further run, with no atom moved. All the others leave it out. In our tests on six compounds, our DFT code and VASP differed by 0.01 eV per atom on average in the coupling's effect on the formation energy.", "The hull is built from a list of measured and predicted phases of these elements, in the same method. Most of those were relaxed by a learned potential and then loosely by DFT, which in a few left the potential's cell as it was.", "In our tests the cohesive energies of 22 transition metals missed by 0.4 eV per atom on average, and a compound carries its elements' errors in proportion.", "The states at the Fermi level are averaged over about 0.1 eV.", "A label such as La1 counts that element's sites, in the structure's order.", "The formation energy is relative to double hcp La, fcc Pt and diamond Ge.", "Our list of phases has no other structure of this formula, so none was compared."], "structure": {"cell": {"a": 16.674, "b": 4.122, "c": 10.172, "beta": 107.02}, "sites": [["La", "2a", 0, 0, 0], ["La", "4i", 0.1539, 0, 0.6942], ["Pt", "2d", 0, 0.5, 0.5], ["Pt", "4i", 0.0435, 0, 0.3335], ["Pt", "4i", 0.2229, 0, 0.3893], ["Pt", "4i", 0.3279, 0, 0.0467], ["Pt", "4i", 0.3753, 0, 0.8037], ["Ge", "4i", 0.2015, 0, 0.1305], ["Ge", "4i", 0.3617, 0, 0.5516], ["Ge", "4i", 0.467, 0, 0.2264]], "relaxed_in": "r²SCAN", "before_relaxation": {"source": "a calculated one from the Alexandria database", "space_group": "C2/m", "cell": {"a": 16.783, "b": 4.145, "c": 10.234, "beta": 107.01}, "sites": [["La", "2a", 0, 0, 0], ["La", "4i", 0.1546, 0, 0.694], ["Pt", "2d", 0, 0.5, 0.5], ["Pt", "4i", 0.0425, 0, 0.3316], ["Pt", "4i", 0.2219, 0, 0.3897], ["Pt", "4i", 0.3267, 0, 0.0451], ["Pt", "4i", 0.3771, 0, 0.8043], ["Ge", "4i", 0.2009, 0, 0.1313], ["Ge", "4i", 0.3618, 0, 0.5505], ["Ge", "4i", 0.4653, 0, 0.2252]]}}, "values": {"formation_energy_eV_per_atom": -0.924, "energy_above_hull_meV_per_atom": 14, "cohesive_energy_eV_per_atom": 5.71, "band_gap_eV": 0.0, "states_at_fermi_level_per_eV_per_atom": 0.51, "unenhanced_sommerfeld_coefficient_mJ_per_K2_per_mol_of_atoms": 1.2, "density_g_per_cm3": 12.96, "volume_Å3_per_atom": 18.57, "magnetic_order": "none", "formation_energy_with_spin_orbit_eV_per_atom": -0.895, "band_gap_with_spin_orbit_eV": 0.0, "states_at_fermi_level_with_spin_orbit_per_eV_per_atom": 0.51, "dimensions_of_bonding": 3, "is_polar": false, "nearest_neighbours_Å": {"Pt–Ge": 2.42, "La–Ge": 3.15, "La–Pt": 3.18}, "neighbours": {"La1": "10 Pt (4 at 3.18, 2 at 3.25 and 4 at 3.67 Å) and 6 Ge (2 at 3.23 and 4 at 3.26 Å)", "La2": "6 Ge (2 at 3.15, 2 at 3.19 and 2 at 3.27 Å) and 10 Pt at 3.19 to 3.61 Å", "Pt1": "4 Ge (2 at 2.51 and 2 at 2.67 Å), 4 Pt at 2.89 Å and 4 La at 3.43 Å", "Pt2": "4 Ge (2 at 2.50 and 2 at 2.65 Å), 5 Pt (1 at 2.88, 2 at 2.89 and 2 at 3.02 Å) and 3 La (1 at 3.22, 1 at 3.25 and 1 at 3.59 Å)", "Pt3": "4 Ge (1 at 2.42, 1 at 2.55 and 2 at 2.66 Å), 5 Pt (1 at 2.88, 2 at 2.98 and 2 at 2.99 Å) and 3 La (2 at 3.19 and 1 at 3.61 Å)", "Pt4": "4 Ge (1 at 2.49, 1 at 2.50 and 2 at 2.69 Å), 1 Pt at 2.81 Å and 4 La (2 at 3.29 and 2 at 3.67 Å) [2 more Pt at 3.23 Å]", "Pt5": "4 Ge (1 at 2.51, 2 at 2.61 and 1 at 2.74 Å), 5 Pt (1 at 2.81, 2 at 2.98 and 2 at 3.02 Å) and 3 La (2 at 3.18 and 1 at 3.53 Å)", "Ge1": "6 Pt at 2.49 to 2.69 Å and 3 La (1 at 3.23 and 2 at 3.27 Å)", "Ge2": "7 Pt at 2.42 to 2.66 Å, 1 Ge at 3.08 Å and 2 La at 3.19 Å", "Ge3": "5 Pt (3 at 2.50, 1 at 2.67 and 1 at 2.74 Å), 1 Ge at 3.08 Å and 4 La (2 at 3.15 and 2 at 3.26 Å)"}, "lowest_mixture_of_other_formulas": [{"formula": "LaPt2Ge2", "space_group": "P2_1/c", "share_of_atoms": 0.595, "formation_energy_eV_per_atom": -1.045, "structure_is_from": "the Materials Project"}, {"formula": "La2Pt8Ge", "space_group": "Amm2", "share_of_atoms": 0.262, "formation_energy_eV_per_atom": -0.949, "structure_is_from": "OQMD"}, {"formula": "PtGe", "space_group": "Pnma", "share_of_atoms": 0.143, "formation_energy_eV_per_atom": -0.471, "structure_is_from": "the Materials Project"}], "energy_above_that_mixture_meV_per_atom": 14}, "notes_on_the_results": {"notes": ["The relaxed crystal is itself among the listed phases, one from Alexandria.", "No lower state came from starting with parallel or opposed spins."]}, "run_times": {"relaxation_and_ground_state": ["The learned potential PET-MAD, first guess at the structure, which DFT may not use (18 atoms): 16 s on 4 vCPUs (Intel Xeon).", "Our DFT code, r²SCAN single point, 2 runs (spin-polarised): 3 s (18 atoms, 36 k-points) and 4 s (36 atoms, 60 k-points, light settings) on one H100 GPU.", "Our DFT code, r²SCAN single point, 7 runs (18 atoms): from 30 s (120 k-points, light settings) to 3.2 min (288 k-points) on 4 vCPUs, summing to 8.1 min.", "Our DFT code, r²SCAN single point, 4 runs (spin-polarised, light settings): from 13 s (18 atoms, 120 k-points) to 32 s (36 atoms, 60 k-points) on 16 vCPUs (AMD EPYC), summing to 79 s.", "Our DFT code, r²SCAN relaxation (18 atoms, 120 k-points, 7 steps): 94 s on 4 vCPUs (Intel Xeon 6975P-C).", "Our DFT code, r²SCAN single point with band energies (18 atoms, 144 k-points, bands at 229 k-points): 4 s on one H100 GPU.", "Our DFT code, r²SCAN single point with density of states (18 atoms, 60 k-points, 480-point k-mesh for the density of states): 25 s on 16 vCPUs (AMD EPYC).", "Our DFT code, r²SCAN+SOC single point with density of states (18 atoms, 60 k-points, 480-point k-mesh for the density of states): 2.0 min on 16 vCPUs (AMD EPYC).", "Together these used 1.7 vCPU-hours and 11 s of an H100."]}}